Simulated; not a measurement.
{"formula": "Ge", "space_group": "Fd-3m", "property": "permittivity and refractive index", "units": {}, "notes": ["The starting structure is a measured one from the Crystallography Open Database, with 2 atoms in the primitive cell.", "A method without structure_from relaxed the crystal itself. Its time sums all of its runs on this crystal, with any search of magnetic orders. A method with structure_from starts from that ground state, whose runs its time leaves out, and so does one with relaxed_again_from, which then relaxes the crystal by its own method. Runs on elements and free atoms, which many crystals share, are mostly left out too. Machines differ, so like runs' times can differ severalfold. K-points are counted before symmetry."], "calculated": {"meta-GGAs": [{"method": "r²SCAN", "program": "dft", "structure_from": "r²SCAN", "calculation": "the dielectric response", "qualified_as": {"refractive index": "of the electrons alone, at long wavelengths", "birefringence": "of the electrons alone, at long wavelengths; in size"}, "caution": "Some of these results are doubtful; see the notes after them.", "values": {"static permittivity": 17.5, "electronic permittivity": 17.5, "refractive index": 4.18, "birefringence": 0.0}, "vCPU_hours": 0.046, "longest_run": "r²SCAN DFPT Γ-point phonons, permittivity and Born charges with their ground state (2 atoms, 9×9×9 k-mesh, 12×12×12 non-uniform k-mesh for the field's response in a reduced basis): 41 s on 4 vCPUs (Intel Xeon)", "notes_on_the_results": {"notes": ["The k-mesh may be coarse for the vibrations. It wasn't refined further, since a small error in their forces would change the static permittivity by under 4%.", "In r²SCAN, whose gaps are usually too narrow, the least direct gap is only 0.37 eV, so the index and the figures that follow from it may be too large."]}}, {"method": "r²SCAN", "program": "dft", "structure_from": "r²SCAN+rVV10", "calculation": "the dielectric response", "qualified_as": {"refractive index": "of the electrons alone, at long wavelengths", "birefringence": "of the electrons alone, at long wavelengths; in size"}, "caution": "Some of these results are doubtful; see the notes after them.", "values": {"electronic permittivity": 17.0, "refractive index": 4.12, "birefringence": 0.0}, "vCPU_hours": 0.4, "longest_run": "r²SCAN DFPT permittivity and Born charges with their ground state (2 atoms, 1,024 k-points, 4,704-point non-uniform k-mesh for the field's response in a reduced basis): 5.8 min on 4 vCPUs (Intel Xeon)", "time_is_shared_with": ["r²SCAN+rVV10"], "notes_on_the_results": {"notes": ["In r²SCAN, whose gaps are usually too narrow, the least direct gap is only 0.47 eV, so the index and the figures that follow from it may be too large."]}}, {"method": "r²SCAN", "program": "dft", "structure_from": "r²SCAN+D4", "calculation": "the dielectric response", "qualified_as": {"refractive index": "of the electrons alone, at long wavelengths", "birefringence": "of the electrons alone, at long wavelengths; in size"}, "caution": "Some of these results are doubtful; see the notes after them.", "values": {"electronic permittivity": 17.0, "refractive index": 4.12, "birefringence": 0.0}, "vCPU_hours": 0.3, "longest_run": "r²SCAN DFPT permittivity and Born charges with their ground state (2 atoms, 1,024 k-points, 4,704-point non-uniform k-mesh for the field's response in a reduced basis): 4.5 min on 4 vCPUs (AMD EPYC)", "time_is_shared_with": ["r²SCAN+D4"], "notes_on_the_results": {"notes": ["In r²SCAN, whose gaps are usually too narrow, the least direct gap is only 0.46 eV, so the index and the figures that follow from it may be too large."]}}, {"method": "r²SCAN+D3", "program": "dft", "structure_from": "r²SCAN+D3", "calculation": "the dielectric response", "qualified_as": {"refractive index": "of the electrons alone, at long wavelengths", "birefringence": "of the electrons alone, at long wavelengths; in size"}, "caution": "Some of these results are doubtful; see the notes after them.", "values": {"static permittivity": 16.9, "electronic permittivity": 16.9, "refractive index": 4.11, "birefringence": 0.0}, "vCPU_hours": 0.43, "longest_run": "r²SCAN+D3 DFPT Γ-point phonons, permittivity and Born charges with their ground state (2 atoms, 1,024 k-points, 4,704-point non-uniform k-mesh for the field's response in a reduced basis): 6.5 min on 4 vCPUs (Intel Xeon)", "notes_on_the_results": {"notes": ["The k-mesh may be coarse for the vibrations. It wasn't refined further, since a small error in their forces would change the static permittivity by under 4%.", "In r²SCAN+D3, whose gaps are usually too narrow, the least direct gap is only 0.49 eV, so the index and the figures that follow from it may be too large."]}}, {"method": "r²SCAN+D4", "program": "dft", "structure_from": "r²SCAN+D4", "calculation": "the dielectric response", "caution": "Some of these results are doubtful; see the notes after them.", "values": {"static permittivity": 17.0}, "vCPU_hours": 0.3, "longest_run": "r²SCAN DFPT permittivity and Born charges with their ground state (2 atoms, 1,024 k-points, 4,704-point non-uniform k-mesh for the field's response in a reduced basis): 4.5 min on 4 vCPUs (AMD EPYC)", "time_is_shared_with": ["r²SCAN"], "notes_on_the_results": {"notes": ["In r²SCAN, whose gaps are usually too narrow, the least direct gap is only 0.46 eV, so the index and the figures that follow from it may be too large."]}}, {"method": "r²SCAN+rVV10", "program": "dft", "structure_from": "r²SCAN+rVV10", "calculation": "the dielectric response", "caution": "Some of these results are doubtful; see the notes after them.", "values": {"static permittivity": 17.0}, "vCPU_hours": 0.4, "longest_run": "r²SCAN DFPT permittivity and Born charges with their ground state (2 atoms, 1,024 k-points, 4,704-point non-uniform k-mesh for the field's response in a reduced basis): 5.8 min on 4 vCPUs (Intel Xeon)", "time_is_shared_with": ["r²SCAN"], "notes_on_the_results": {"notes": ["In r²SCAN, whose gaps are usually too narrow, the least direct gap is only 0.47 eV, so the index and the figures that follow from it may be too large."]}}], "hybrid functionals": [{"method": "HSE06", "program": "dft", "structure_from": "HSE06", "calculation": "the dielectric response", "qualified_as": {"refractive index": "of the electrons alone, at long wavelengths", "birefringence": "of the electrons alone, at long wavelengths; in size"}, "values": {"static permittivity": 15.8, "electronic permittivity": 15.8, "refractive index": 3.98, "birefringence": 0.0}, "vCPU_hours": 0.39, "longest_run": "HSE06 DFPT permittivity and Born charges with their ground state (2 atoms, 6×6×6 k-mesh, 8×8×8 non-uniform k-mesh for the field's response in a reduced basis, 3×3×3 k-mesh for the exact exchange in that response): 40 s on 16 vCPUs (Intel Xeon)"}, {"method": "HSE06+D3", "program": "dft", "structure_from": "HSE06+D3", "calculation": "the dielectric response", "qualified_as": {"refractive index": "of the electrons alone, at long wavelengths", "birefringence": "of the electrons alone, at long wavelengths; in size"}, "values": {"static permittivity": 14.8, "electronic permittivity": 14.8, "refractive index": 3.85, "birefringence": 0.0}, "vCPU_hours": 1.0, "longest_run": "HSE06 DFPT permittivity and Born charges with their ground state (2 atoms, 6×6×6 k-mesh, 8×8×8 non-uniform k-mesh for the field's response in a reduced basis, 3×3×3 k-mesh for the exact exchange in that response): 1.8 min on 16 vCPUs (Intel Xeon)"}, {"method": "HSEsol", "program": "dft", "structure_from": "HSEsol", "calculation": "the dielectric response", "qualified_as": {"refractive index": "of the electrons alone, at long wavelengths", "birefringence": "of the electrons alone, at long wavelengths; in size"}, "values": {"static permittivity": 15.4, "electronic permittivity": 15.4, "refractive index": 3.92, "birefringence": 0.0}, "vCPU_hours": 0.73, "longest_run": "HSEsol DFPT permittivity and Born charges with their ground state (2 atoms, 6×6×6 k-mesh, 8×8×8 non-uniform k-mesh for the field's response in a reduced basis, 3×3×3 k-mesh for the exact exchange in that response): 70 s on 16 vCPUs (Intel Xeon)"}, {"method": "r²SCAN with independent particles and HSE06's gap", "program": "dft", "structure_from": "r²SCAN", "calculation": "an absorption spectrum", "qualified_as": {"refractive index": "at long wavelengths", "birefringence": "at long wavelengths; in size"}, "values": {"electronic permittivity": 15.3, "refractive index": 3.91, "birefringence": 0.0}, "vCPU_hours": 0.06, "longest_run": "r²SCAN single point with independent-particle optics (2 atoms, 9×9×9 k-mesh, 10 empty bands): 12 s on 4 vCPUs (Intel Xeon)"}]}, "without_a_value": [{"methods": ["a repeat of the dielectric response, on r²SCAN"], "why": "It ran, and gave no value of this that we count."}, {"methods": ["the dielectric response, on PBE0", "the dielectric response, on r²SCANh", "the dielectric response, on r²SCAN0"], "why": "It ran, and gave no value of this that we count. Its report says: This tool's values are printed only as calculated, and are too unsure to count as results. The response to a field didn't converge with the k-points of our usual mesh, nor with those of a finer one."}, {"methods": ["the dielectric response, on B3LYP"], "why": "Our set-up doesn't run it: A permittivity needs an insulator, and this crystal has no gap, or almost none. That goes by its ground state in B3LYP, whose gap is unsettled, and not by the real crystal."}, {"methods": ["the dielectric response, on LDA"], "why": "Our set-up doesn't run it: A permittivity needs an insulator, and this crystal has no gap, or almost none. That goes by its ground state in LDA, and not by the real crystal."}, {"methods": ["the dielectric response, on PBEsol"], "why": "Our set-up doesn't run it: A permittivity needs an insulator, and this crystal has no gap, or almost none. That goes by its ground state in PBEsol, and not by the real crystal."}, {"methods": ["the dielectric response, on RPBE"], "why": "Our set-up doesn't run it: A permittivity needs an insulator, and this crystal has no gap, or almost none. That goes by its ground state in RPBE, and not by the real crystal."}, {"methods": ["the dielectric response, on revPBE"], "why": "Our set-up doesn't run it: A permittivity needs an insulator, and this crystal has no gap, or almost none. That goes by its ground state in revPBE, and not by the real crystal."}, {"methods": ["the dielectric response, on BLYP"], "why": "Our set-up doesn't run it: A permittivity needs an insulator, and this crystal has no gap, or almost none. That goes by its ground state in BLYP, and not by the real crystal."}, {"methods": ["the dielectric response, on revPBE+D3"], "why": "Our set-up doesn't run it: A permittivity needs an insulator, and this crystal has no gap, or almost none. That goes by its ground state in revPBE+D3, and not by the real crystal."}, {"methods": ["the dielectric response, on PBE"], "why": "Our set-up doesn't run it: A permittivity needs an insulator, and this crystal has no gap, or almost none. That goes by its ground state in PBE, and not by the real crystal."}, {"methods": ["the dielectric response, on PBE+D3"], "why": "Our set-up doesn't run it: A permittivity needs an insulator, and this crystal has no gap, or almost none. That goes by its ground state in PBE+D3, and not by the real crystal."}]}